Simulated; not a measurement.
{"formula": "CaMgCuGe2", "space_group": "I-4m2", "property": "orbital make-up of the electronic states", "method": {"name": "r²SCAN, with Löwdin's projections of the states", "program": "our DFT code", "known_error": "In our tests on 61 crystals, our DFT code and VASP agreed within 0.05 eV on a centre and 1 point on a share nine times in ten, but another choice of orbitals often changes a share by 10 to 60% of itself, and typically moves a centre by 0.1 eV, or by 0.3 for an early metal's d and 0.7 for a metal's p."}, "notes": ["Our DFT code projects the states on free atoms' orbitals, made orthogonal by Löwdin's method, and our own script averages over energy, so counts and shares are approximate.", "A shell's centre is the mean energy of the middle 80% of its filled states, over all its element's atoms, and its marks are the means around their 10% and 90% points. Its count includes its share of the bonds, so a formally empty shell has one too.", "Energies are from the Fermi level, and states are counted down to −12 eV, or −17 for Ge 4s and Ge 4p. A shell may have gaps between its marks, so its centre is a mean and needn't be a level. Weight in a distant band can pull a mark far out, and the centre too.", "Densities of states are of both spins, and are converged to about 5%, except beside narrow peaks and in dips. Those at the Fermi level are averaged over about 0.1 eV, so beside a steep edge they take in its tail.", "The rest of the states lies in shells that aren't named, such as most elements' outer s, or in no orbital, as between the atoms. Most metals' empty p shells aren't projected on, so their neighbours' counts and shares take in part of that weight.", "The empty d shell of Ca is projected on for the shares, and not for the counts.", "The d shell of Ca is wide enough to take in part of the neighbours' states, so its weight at the Fermi level can be too high."], "values": {"filled_shells": {"Cu 3d": {"electrons_per_atom": 9.8, "centre_eV": -3.14, "lower_mark_eV": -3.8, "upper_mark_eV": -2.2}, "Ge 4s": {"electrons_per_atom": 1.6, "centre_eV": -8.89, "lower_mark_eV": -10.6, "upper_mark_eV": -4.1}, "Ge 4p": {"electrons_per_atom": 3.8, "centre_eV": -2.8, "lower_mark_eV": -5.7, "upper_mark_eV": -0.8}}, "states_at_the_fermi_level_per_eV_per_atom": 0.2, "mean_states_per_eV_per_atom_in_ranges_from_the_fermi_level": {"−1.5 to 0 eV": 0.38, "−0.3 to 0 eV": 0.22, "0 to 0.3 eV": 0.19, "0 to 1.5 eV": 0.28}, "shares_at_the_fermi_level_percent": {"Ge 4p": 62, "Ca 3d": 15, "Cu 3d": 9, "Ge 4s": 4, "the rest": 11}, "states_at_the_fermi_level_per_eV_per_atom_of_its_element": {"Ca 3d": 0.15, "Cu 3d": 0.092, "Ge 4s": 0.019, "Ge 4p": 0.32}}, "structure": {"cell": {"a": 4.188, "c": 11.012}, "sites": [["Ca", "2a", 0, 0, 0], ["Mg", "2c", 0, 0.5, 0.25], ["Cu", "2d", 0, 0.5, 0.75], ["Ge", "4e", 0, 0, 0.3887]], "relaxed_in": "r²SCAN", "starting_structure": "a calculated one from the Alexandria database"}, "ground_state": {"method": "r²SCAN", "program": "our DFT code", "energy_above_hull_meV_per_atom": 34, "magnetic_order": "none"}, "notes_on_the_results": {"notes": ["Within 1.5 eV of the Fermi level the density of states, per eV and atom and averaged over about 0.1 eV, is highest (0.67) at the lower end of that range. Within 1.5 eV of the Fermi level it is lowest (0.18) at +0.30 eV."]}, "run_times": {"this_property": ["Our DFT code, r²SCAN single point with density of states, 2 runs (5 atoms, 9×9×9 k-mesh, 17×17×17 k-mesh for the density of states): 54 to 55 s each on 4 vCPUs (AMD EPYC).", "Of these, the runs added for the analysis of the shells (methods run: r²SCAN) used 3.7 vCPU-minutes.", "Of these, the runs added for the analysis of the Fermi level (methods run: r²SCAN) used 3.6 vCPU-minutes.", "A calculation may also rest on runs that weren't added for it."]}}